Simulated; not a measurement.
{"formula": "Pd5IrTe12", "space_group": "C2/m", "property": "relaxed structure and formation energy", "method": {"name": "r²SCAN+rVV10", "program": "dft", "known_error": "On layered crystals in our tests, it missed measured formation enthalpies by 0.08 eV per atom and volumes by 1.9% on average. Its competing phases and elements may have used any of our builds. Put on one zero, their energies agreed within 0.13 meV per atom in nine of ten, but about one magnetic run in fifty ended in another state."}, "notes": ["The values with spin–orbit coupling rest on a further run, with no atom moved. All the others leave it out.", "The hull is built from a list of measured and predicted phases of these elements, in the same method. Most of those were relaxed by a learned potential and then loosely by DFT, which in a few left the potential's cell as it was.", "In our tests the cohesive energies of 22 transition metals missed by 0.4 eV per atom on average, and a compound carries its elements' errors in proportion.", "The states at the Fermi level are averaged over about 0.1 eV.", "A label such as Pd1 counts that element's sites, in the structure's order.", "The formation energy is relative to fcc Pd (ferromagnetic in r²SCAN+rVV10, unlike the real metal; the moments lower that metal by about 10 meV per Pd atom), fcc Ir and trigonal Te.", "Our list of phases has no other structure of this formula, so none was compared."], "values": {"formation_energy_eV_per_atom": -0.318, "energy_above_hull_meV_per_atom": 32, "cohesive_energy_eV_per_atom": 3.64, "band_gap_eV": 0.0, "states_at_fermi_level_per_eV_per_atom": 0.39, "unenhanced_sommerfeld_coefficient_mJ_per_K2_per_mol_of_atoms": 0.91, "density_g_per_cm3": 8.13, "volume_Å3_per_atom": 25.59, "magnetic_order": "none", "formation_energy_with_spin_orbit_eV_per_atom": -0.315, "band_gap_with_spin_orbit_eV": 0.0, "states_at_fermi_level_with_spin_orbit_per_eV_per_atom": 0.39, "dimensions_of_bonding": 2, "is_polar": false, "nearest_neighbours_Å": {"Ir–Te": 2.65, "Pd–Te": 2.69}, "neighbours": {"Pd1, Pd2 and Pd3": "6 Te at 2.69 to 2.71 Å [PdTe₆ octahedron, angles 82 to 97°]", "Ir": "6 Te at 2.65 Å [IrTe₆ octahedron, angles 84 to 96°]", "Te1 and Te3": "1 Ir at 2.65 Å and 2 Pd at 2.69 Å", "Te2 and Te4": "3 Pd at 2.69 to 2.71 Å"}, "shortest_distances_of_other_pairs_Å": {"Pd–Pd": 4.0}, "lowest_mixture_of_other_formulas": [{"formula": "PdTe2", "space_group": "P-3m1", "share_of_atoms": 0.5, "formation_energy_eV_per_atom": -0.349, "structure_is_from": "the Materials Project"}, {"formula": "Pd2IrTe6", "space_group": "P-31m", "share_of_atoms": 0.5, "formation_energy_eV_per_atom": -0.351, "structure_is_by_analogy": true}], "energy_above_that_mixture_meV_per_atom": 32}, "structure": {"cell": {"a": 6.933, "b": 12.01, "c": 11.294, "beta": 101.55}, "sites": [["Pd", "2a", 0, 0, 0], ["Pd", "4g", 0, 0.3335, 0], ["Pd", "4h", 0, 0.1667, 0.5], ["Ir", "2d", 0, 0.5, 0.5], ["Te", "4i", 0.1313, 0, 0.3773], ["Te", "4i", 0.2933, 0, 0.8736], ["Te", "8j", 0.1247, 0.3357, 0.3774], ["Te", "8j", 0.208, 0.1661, 0.1255]], "relaxed_in": "r²SCAN+rVV10", "before_relaxation": {"source": "a calculated one from the Alexandria database", "space_group": "C2/m", "cell": {"a": 7.101, "b": 12.136, "c": 11.12, "beta": 92.97}, "sites": [["Pd", "2a", 0, 0, 0], ["Pd", "4g", 0, 0.3335, 0], ["Pd", "4h", 0, 0.1658, 0.5], ["Ir", "2d", 0, 0.5, 0.5], ["Te", "4i", 0.1671, 0, 0.3758], ["Te", "4i", 0.3184, 0, 0.8745], ["Te", "8j", 0.1606, 0.3366, 0.3795], ["Te", "8j", 0.1816, 0.1653, 0.1229]]}}, "notes_on_the_results": {"notes": ["DFT reaches this structure both by itself and after a learned potential has taken the relaxation's first steps. No distortion of lower symmetry was looked for, except any that an order of spins or orbitals brings, so the crystal may be unstable against one.", "Through their 6 Te, Pd1 and Pd2 each share edges with 6 Pd. Through its 6 Te, Pd3 shares edges with 3 Pd and 3 Ir. Through its 6 Te, Ir shares edges with 6 Pd.", "The strongest bonds, judged by their lengths, form layers, and the shortest contact between those is Te–Te at 3.59 Å.", "No lower state came from starting with parallel or opposed spins."]}, "run_times": {"relaxation_and_ground_state": ["The learned potential PET-MAD, first guess at the structure, which DFT may not use (18 atoms): 17 s on 4 vCPUs (AMD EPYC).", "r²SCAN+rVV10 single point, 12 runs: from 14 s (18 atoms, 80 k-points, light settings) to 72 s (36 atoms, 40 k-points, spin-polarised, light settings) on 16 vCPUs (Intel Xeon), summing to 6.2 min.", "r²SCAN+rVV10 relaxation, 4 runs (18 atoms): from 32 s (45 k-points, 7 steps) to 1.8 min (81 k-points, 10 steps) on 16 vCPUs (Intel Xeon), summing to 4.6 min.", "r²SCAN+rVV10 single point with band energies (18 atoms, 120 k-points, bands at 160 k-points): 73 s on 16 vCPUs (Intel Xeon).", "r²SCAN+rVV10 single point with density of states (18 atoms, 45 k-points, 360-point k-mesh for the density of states): 30 s on 16 vCPUs (Intel Xeon).", "r²SCAN+rVV10+SOC single point with density of states (18 atoms, 45 k-points, 360-point k-mesh for the density of states): 2.0 min on 16 vCPUs (Intel Xeon).", "Together these used 3.9 vCPU-hours."]}}